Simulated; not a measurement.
{"formula": "K3LiPb2O6", "space_group": "C2/m", "property": "Bader charges", "method": {"name": "r²SCAN, with Bader's analysis of the density", "program": "our DFT code", "known_error": "In our tests on over 100 crystals, our DFT code's and VASP's mean charges of an element differed by 0.01 e in the median, and by about 0.3 e at most, in perchlorates, where our DFT code's match a calculation with all the electrons."}, "notes": ["A Bader charge is not an oxidation state: in a salt it's usually smaller, and in an alloy it also counts how the atoms share the space.", "Our own script averages the atoms' charges, and gives any maximum of the density on a bond between two like atoms of a non-metal or metalloid to those atoms.", "The values leave out spin–orbit coupling.", "The remaining notes are on the crystal's structure and ground state.", "The gap in r²SCAN is typically 20 to 30% too narrow, by our tests."], "values": {"mean_charges_e": {"K": 0.82, "Li": 0.91, "Pb": 2.02, "O": -1.24}, "mean_basin_volumes_Å3": {"K": 17.4, "Li": 3.6, "Pb": 14.4, "O": 15.4}}, "structure": {"cell": {"a": 5.774, "b": 10.045, "c": 6.4, "beta": 107.22}, "sites": [["K", "2a", 0, 0, 0], ["K", "4g", 0, 0.3431, 0], ["Li", "2d", 0, 0.5, 0.5], ["Pb", "4h", 0, 0.167, 0.5], ["O", "4i", 0.2161, 0, 0.6872], ["O", "8j", 0.2399, 0.3242, 0.6938]], "relaxed_in": "r²SCAN", "starting_structure": "a calculated one from the Alexandria database"}, "ground_state": {"method": "r²SCAN", "program": "our DFT code", "energy_above_hull_meV_per_atom": 0, "magnetic_order": "none"}, "run_times": {"this_property": ["Our DFT code, r²SCAN single point with Bader charges (12 atoms, 245 k-points): 30 s on 4 vCPUs (Intel Xeon)."]}}